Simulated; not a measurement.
{"formula": "La4Al5Br2", "space_group": "Cmmm", "property": "plasma frequency and Fermi velocity", "method": {"name": "r²SCAN", "program": "The DFT code and BoltzTraP2 26.3.1", "known_error": "In our tests on 28 metals, its plasma frequencies missed the measured ones by 13% in the median and were mostly too high, most of all in the magnets Fe and FeSn, at 1.7 and 2.6 times the measured."}, "notes": ["BoltzTraP2 interpolated the bands from 1095 irreducible k-points. The sums over the Fermi surface are at 300 K, without spin–orbit coupling. The plasma frequency is Drude's, unscreened. All electrons are taken to have one mean free path λ, which isn't calculated. Correlations that make electrons heavier are left out."], "values": {"plasma_frequency_eV": 1.8, "rms_fermi_velocity_1e5_m_per_s": 2.95, "resistivity_times_mean_free_path_1e-16_ohm_m2": 50.3, "lowest_plasma_frequency_eV": 1.47, "highest_plasma_frequency_eV": 2.17, "resistivity_times_mean_free_path_along_best_axis_1e-16_ohm_m2": 34.9, "resistivity_times_mean_free_path_along_worst_axis_1e-16_ohm_m2": 69.0}, "structure": {"cell": {"a": 16.288, "b": 17.314, "c": 4.366}, "sites": [["La", "4g", 0.2343, 0, 0], ["La", "4i", 0, 0.1352, 0], ["La", "8q", 0.1419, 0.3183, 0.5], ["Al", "4h", 0.0793, 0, 0.5], ["Al", "8p", 0.2138, 0.1844, 0], ["Al", "8q", 0.1517, 0.1323, 0.5], ["Br", "4h", 0.3767, 0, 0.5], ["Br", "4i", 0, 0.3266, 0]], "relaxed_in": "r²SCAN", "starting_structure": "a measured one from the Crystallography Open Database"}, "ground_state": {"method": "r²SCAN", "program": "dft", "energy_above_hull_meV_per_atom": 0, "magnetic_order": "none"}, "notes_on_the_results": {"notes": ["The plasma frequency is 2.17 eV along c, 1.69 along b and 1.47 along a, with a root mean square of 1.80. On their own k-mesh, these sums have 0.40 states per eV and atom at the Fermi level.", "The resistivity times λ is 34.9 × 10⁻¹⁶ Ω m² along c, 60.7 along b and 69.0 along a, with a harmonic mean of 50.3."]}, "run_times": {"this_property": ["r²SCAN single point with band energies, 9 runs (22 atoms, 80 k-points): from 18 s (bands at 32 k-points) to 2.5 min (bands at 1,095 k-points) on 16 vCPUs, summing to 10 min.", "BoltzTraP2, band interpolation and Boltzmann transport, 5 runs (22 atoms, 8 bands): from 3 s (32 irreducible k-points) to 7 s (1,095 irreducible k-points) on 4 vCPUs (AMD EPYC), summing to 20 s.", "Together these used 2.7 vCPU-hours."]}}